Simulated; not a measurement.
{"formula": "Pd3Cu3Al2", "space_group": "Pmmm", "property": "orbital make-up of the electronic states", "method": {"name": "r²SCAN, with Löwdin's projections of the states", "program": "our DFT code", "known_error": "In our tests on 61 crystals, our DFT code and VASP agreed within 0.05 eV on a centre and 1 point on a share nine times in ten, but another choice of orbitals often changes a share by 10 to 60% of itself, and typically moves a centre by 0.1 eV, or by 0.3 for an early metal's d and 0.7 for a metal's p."}, "notes": ["Our DFT code projects the states on free atoms' orbitals, made orthogonal by Löwdin's method, and our own script averages over energy, so counts and shares are approximate.", "A shell's centre is the mean energy of the middle 80% of its filled states, over all its element's atoms, and its marks are the means around their 10% and 90% points. Its count includes its share of the bonds, so a formally empty shell has one too.", "Energies are from the Fermi level, and states are counted down to −12 eV, or −17 for Al 3p. A shell may have gaps between its marks, so its centre is a mean and needn't be a level. Weight in a distant band can pull a mark far out, and the centre too.", "Densities of states are of both spins, and are converged to about 5%, except beside narrow peaks and in dips. Those at the Fermi level are averaged over about 0.1 eV, so beside a steep edge they take in its tail.", "The rest of the states lies in shells that aren't named, such as most elements' outer s, or in no orbital, as between the atoms. Most metals' empty p shells aren't projected on, so their neighbours' counts and shares take in part of that weight."], "structure": {"cell": {"a": 3.827, "b": 3.905, "c": 7.099}, "sites": [["Pd", "1a", 0, 0, 0], ["Pd", "1c", 0, 0, 0.5], ["Pd", "1f", 0.5, 0.5, 0], ["Cu", "1h", 0.5, 0.5, 0.5], ["Cu", "2r", 0, 0.5, 0.2561], ["Al", "2s", 0.5, 0, 0.248]], "relaxed_in": "r²SCAN", "starting_structure": "a calculated one from the Alexandria database"}, "values": {"filled_shells": {"Pd 4d": {"electrons_per_atom": 9.4, "centre_eV": -3.82, "lower_mark_eV": -5.8, "upper_mark_eV": -1.9}, "Cu 3d": {"electrons_per_atom": 9.7, "centre_eV": -3.18, "lower_mark_eV": -4.8, "upper_mark_eV": -2.0}, "Al 3p": {"electrons_per_atom": 2.2, "centre_eV": -4.43, "lower_mark_eV": -7.3, "upper_mark_eV": -0.9}}, "states_at_the_fermi_level_per_eV_per_atom": 0.26, "mean_states_per_eV_per_atom_in_ranges_from_the_fermi_level": {"−1.5 to 0 eV": 0.3, "−0.3 to 0 eV": 0.23, "0 to 0.3 eV": 0.34, "0 to 1.5 eV": 0.32}, "shares_at_the_fermi_level_percent": {"Al 3p": 37, "Pd 4d": 23, "Cu 3d": 17, "the rest": 23}, "states_at_the_fermi_level_per_eV_per_atom_of_its_element": {"Pd 4d": 0.16, "Cu 3d": 0.12, "Al 3p": 0.39}}, "ground_state": {"method": "r²SCAN", "program": "our DFT code", "energy_above_hull_meV_per_atom": 48, "magnetic_order": "none"}, "notes_on_the_results": {"notes": ["Within 1.5 eV of the Fermi level the density of states, per eV and atom and averaged over about 0.1 eV, is highest (0.77) at the lower end of that range. Within 1.5 eV of the Fermi level it is lowest (0.22) at −0.45 eV."]}, "run_times": {"this_property": ["Our DFT code, r²SCAN single point with density of states (8 atoms, 405 k-points, 2,890-point k-mesh for the density of states): 19 s on 16 vCPUs (AMD EPYC)."]}}